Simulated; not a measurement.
{"formula": "Y3Co2Pd", "space_group": "P4/mmm", "property": "magnetic moments under pressure", "method": {"name": "r²SCAN, from cells of slightly less and more volume with the shape and atoms relaxed, at 0 K", "program": "dft", "known_error": "In our tests of r²SCAN on three strongly magnetic metals, the net moment's fall with pressure was within 12% of the measured one in two of them, but three times too small in YFe₂, and in 29 crystals whose d ln m/d ln V was 1 or more, another meta-GGA found no magnetic order in half, and typically differed by a factor of two in the rest."}, "notes": ["The remaining notes are on the crystal's structure and ground state.", "r²SCAN puts the magnetic metals Cr, Fe and Co too low in energy beside many of their compounds, so one that has been made can seem unstable, most of all where that element is among its competing phases.", "r²SCAN can give a metal moments that are too large, or that the real one lacks, and can choose the wrong order."], "values": {"log_moment_slope_with_log_volume": 1.24, "hydrostatic_bulk_modulus_GPa": 82.6}, "structure": {"cell": {"a": 3.434, "c": 10.248}, "sites": [["Y", "1a", 0, 0, 0], ["Y", "2g", 0, 0, 0.3257], ["Co", "2h", 0.5, 0.5, 0.1684], ["Pd", "1d", 0.5, 0.5, 0.5]], "relaxed_in": "r²SCAN", "starting_structure": "a calculated one from the Alexandria database"}, "ground_state": {"method": "r²SCAN", "program": "dft", "energy_above_hull_meV_per_atom": 7, "magnetic_order": "ferromagnetic"}, "notes_on_the_results": {"notes": ["With 2% less and more volume (steps of 0.02 in ln V), and the shape and atoms relaxed, in the same magnetic order, the pressure changes by +1.72 and −1.58 GPa, which is a bulk modulus of 82.6 GPa. Each 1% of volume changes a by 0.33% and c by 0.33%.", "The integral of the spin density's size, which is 0.82 μB per atom, changes by −2.51% when squeezed and by +2.46% when stretched, so d ln m/d ln V is 1.24. The net moment doesn't change."]}, "run_times": {"this_property": ["r²SCAN relaxation in a fixed cell, 5 runs (6 atoms, 726 k-points, spin-polarised): from 11 s (1 step) to 30 s (2 steps) on 16 vCPUs (Intel Xeon), summing to 85 s."]}}